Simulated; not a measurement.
{"formula": "Rb8Au3Br4Cl", "space_group": "R-3m", "property": "orbital make-up of the electronic states", "method": {"name": "r²SCAN+rVV10, with Löwdin's projections of the states", "program": "our DFT code", "known_error": "In our tests on 61 crystals, our DFT code and VASP agreed within 0.05 eV on a centre and 1 point on a share nine times in ten, but another choice of orbitals often changes a share by 10 to 60% of itself, and typically moves a centre by 0.1 eV, or by 0.3 for an early metal's d and 0.7 for a metal's p."}, "notes": ["Our DFT code projects the states on free atoms' orbitals, made orthogonal by Löwdin's method, and our own script averages over energy, so counts and shares are approximate.", "A shell's centre is the mean energy of the middle 80% of its filled states, over all its element's atoms, and its marks are the means around their 10% and 90% points. Its count includes its share of the bonds, so a formally empty shell has one too.", "Energies are from the valence-band top, and states are counted down to −12 eV, or −17 for Rb 4p, Br 4p and Cl 3p. A shell may have gaps between its marks, so its centre is a mean and needn't be a level. Weight in a distant band can pull a mark far out, and the centre too.", "The shares of the highest filled and the lowest empty state are means over any states that are degenerate with them. Those within 0.3 eV can differ, since a flatter band nearby can outweigh that state.", "These states are calculated without spin–orbit coupling, which would split Au 5d, Br 4p and Rb 4p.", "The remaining notes are on the crystal's structure and ground state.", "In our tests on compounds of Rh, Ir, Pd, Pt or Au with oxygen or a halogen, the gap in r²SCAN+rVV10 was typically 30 to 50% narrower than HSE06's, which may itself be too wide."], "caution": "Some of these results are doubtful; see the notes after them.", "structure": {"cell": {"a": 9.618, "c": 23.694}, "sites": [["Rb", "6c", 0, 0, 0.251], ["Rb", "18h", 0.1634, 0.8366, 0.5824], ["Au", "9d", 0.5, 0, 0.5], ["Br", "3a", 0, 0, 0], ["Br", "9e", 0.5, 0, 0], ["Cl", "3b", 0, 0, 0.5]], "relaxed_in": "r²SCAN+rVV10", "starting_structure": "a calculated one from the Alexandria database"}, "values": {"filled_shells": {"Rb 4p": {"electrons_per_atom": 6.0, "centre_eV": -9.71, "lower_mark_eV": -9.8, "upper_mark_eV": -9.6}, "Au 5d": {"electrons_per_atom": 10.0, "centre_eV": -1.05, "lower_mark_eV": -1.2, "upper_mark_eV": -1.0}, "Br 4p": {"electrons_per_atom": 5.8, "centre_eV": -1.41, "lower_mark_eV": -1.7, "upper_mark_eV": -1.1}, "Cl 3p": {"electrons_per_atom": 5.8, "centre_eV": -1.71, "lower_mark_eV": -1.8, "upper_mark_eV": -1.4}}, "shares_within_0.3_eV_of_the_valence_band_top_percent": {"Br 4p": 4, "Au 5d": 1, "the rest": 94}, "shares_within_0.3_eV_of_the_conduction_band_bottom_percent": {"Br 4p": 2, "the rest": 98}, "shares_of_the_highest_filled_state_percent": {"Br 4p": 3, "Au 5d": 2, "the rest": 95}, "shares_of_the_lowest_empty_state_percent": {"the rest": 100}}, "ground_state": {"method": "r²SCAN+rVV10", "program": "our DFT code", "energy_above_hull_meV_per_atom": 50, "magnetic_order": "none"}, "notes_on_the_results": {"notes": ["The highest energy at which Rb 4p holds most of the states is −9.61 eV, and the next band begins 7.70 eV above that.", "The rest of the states lies in shells that aren't named, such as most elements' outer s, or in no orbital, as between the atoms. At the valence-band top and conduction-band bottom it is so large that the named shells are a poor description. Most metals' empty p shells aren't projected on, so their neighbours' counts and shares take in part of that weight."]}, "run_times": {"this_property": ["Our DFT code, r²SCAN+rVV10 single point with density of states (16 atoms, 4×4×4 k-mesh, 7×7×7 k-mesh for the density of states): 38 s on 16 vCPUs (Intel Xeon)."]}}